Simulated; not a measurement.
{"formula": "Sr6CaZr(BO3)6", "space_group": "R-3", "property": "vacancy", "of": {"defect": "Zr vacancy", "charge": 0}, "method": {"name": "r²SCAN supercell, relaxed in a fixed cell", "program": "dft", "known_error": "In 25 pure metals the vacancy's energy was 0.3 eV from the measured one on average and up to 1.1 eV off, and five vacancies other than O's in compounds with a gap were 0.2 to 1.1 eV too low; no alloy or metallic compound was checked, and of magnetic compounds only two oxides, whose O vacancies were 0.3 and 0.9 eV too high."}, "notes": ["It is in a supercell of 128 atoms that repeats every 12.3 Å.", "In the compound the chemical potential of Zr is at most its element's, and wherever it is lower, the vacancy costs less by as much.", "Only the neutral defect was calculated, though in a crystal with a gap a charged one may cost less.", "The remaining notes are on the crystal's structure and ground state.", "The gap in r²SCAN is typically 20 to 30% too narrow, by our tests."], "caution": "Some of these results are doubtful; see the notes after them.", "structure": {"cell": {"a": 12.298, "c": 9.349}, "sites": [["Sr", "18f", 0.0365, 0.4664, 0.3133], ["Ca", "3a", 0, 0, 0], ["Zr", "3b", 0, 0, 0.5], ["B", "18f", 0.0598, 0.1968, 0.2371], ["O", "18f", 0.006, 0.264, 0.1906], ["O", "18f", 0.0353, 0.8673, 0.1531], ["O", "18f", 0.0449, 0.1601, 0.3819]], "relaxed_in": "r²SCAN", "starting_structure": "a calculated one from the Materials Cloud three-dimensional crystals database, as copied in the data set Massive Atomic Diversity"}, "values": {"formation_energy_with_its_atom_put_in_its_element_eV": 15.24, "the_same_with_no_atom_moved_eV": 16.71, "element_as": "ω-Zr (space group P6/mmm, lower in r²SCAN than its usual form)", "change_of_net_moment_muB": 4.0}, "ground_state": {"method": "r²SCAN", "program": "dft", "energy_above_hull_meV_per_atom": 0, "magnetic_order": "none"}, "notes_on_the_results": {"notes": ["Relaxing moves the nearest atoms: 6 O by 0.32 Å outwards.", "The crystal's gap in r²SCAN is 4.86 eV, and the vacancy leaves 0.3 electrons in it, about 0.3 eV above the valence band, and 4.0 empty states in it, about 0.3 eV above the valence band. Further filled levels lie up to about 0.3 eV above the valence band.", "Many real oxides, nitrides and halides trap a hole on one or two anions beside a cation's vacancy, and a functional without exact exchange tends to spread it. So such a vacancy's empty levels may lie much deeper in the gap, and nothing here shows that it is a shallow acceptor.", "A learned potential (PET-OMat) gave DFT its first guess. It also pushed the atoms around this vacancy to look for other minima, and the lowest that it reached in that way led DFT to a higher form. From the undistorted crystal, DFT reached the same energy. Five further starting structures for DFT had a new bond or two between the vacancy's anions, or one anion moved into the empty site. Those gave no clearly lower form. Also relaxed: the same site from a pushed guess, 0.33 eV higher (its largest move is O's 0.90 Å, its shortest new contact is O–O at 1.48 Å and its highest filled level lies about 0.4 eV above the valence band); the same site from a starting structure with an anion in the empty site, 0.33 eV higher (its largest move is O's 2.36 Å, its shortest new contact is B–O at 1.45 Å and its highest filled level lies about 0.5 eV above the valence band); the same site from a starting structure with bonded anions, 1.37 eV higher (its largest move is O's 1.10 Å and its shortest new contact is O–O at 1.53 Å)."]}, "run_times": {"this_property": ["The learned potential PET-OMat, relaxations of a supercell with a vacancy (127 atoms, 1 defect position): 3.1 min on 16 vCPUs (AMD EPYC).", "r²SCAN relaxation in a fixed cell, 16 runs (4 k-points): from 25 s (127 atoms, 5 steps) to 3.4 min (127 atoms, spin-polarised, 14 steps) on 16 vCPUs (AMD EPYC), summing to 25 min.", "r²SCAN single point, 33 runs: from 8 s (32 atoms, 4×4×4 k-mesh) to 1.7 min (127 atoms, 4 k-points, spin-polarised) on 16 vCPUs (AMD EPYC), summing to 29 min.", "r²SCAN single point (32 atoms, 16 k-points): 12 s on 4 vCPUs (AMD EPYC).", "Together these used 15 vCPU-hours.", "Its runs, timed or not, include those on the perfect crystal, but not any shared ones behind its element's energy."]}}